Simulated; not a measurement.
{"formula": "NiTi2(PO4)3", "space_group": "R-3c", "property": "magnetic ground state among collinear orders", "method": {"name": "r²SCAN+U (U = 2.4 eV on Ni and 1.4 eV on Ti)", "program": "dft", "known_error": "On oxides and halides with a U in our tests, it told rightly whether a magnet has a net moment or is an antiferromagnet in 158 of 184, missed measured ordered moments by 0.3 μB on average, and gave an order to 10 of 11 that really have none. Its competing phases and elements may have used any of our builds. Put on one zero, their energies agreed within 0.13 meV per atom in nine of ten, but about one magnetic run in fifty ended in another state."}, "notes": ["The moments are spins alone, and a site's is that within a sphere whose radius is about 0.4 of its atom's shortest bond.", "In our tests on oxides, the gap in r²SCAN with a U missed measured ones by 0.5 eV on average, and was about as often too wide as too narrow."], "caution": "Some of these results are doubtful; see the notes after them.", "structure": {"cell": {"a": 8.594, "c": 20.403}, "sites": [["Ni", "6b", 0, 0, 0], ["Ti", "12c", 0, 0, 0.1436], ["P", "18e", 0.2965, 0, 0.25], ["O", "36f", 0.0092, 0.1993, 0.311], ["O", "36f", 0.0158, 0.1819, 0.9254]], "relaxed_in": "r²SCAN+U (U = 2.4 eV on Ni and 1.4 eV on Ti)", "starting_structure": "a calculated one from the Materials Project"}, "values": {"magnetic_order": "ferromagnetic", "kind_of_order_is_decided_in_this_method": false, "net_moment_μB_per_formula_unit": 3.0, "magnetisation_T": 0.16, "site_moments_μB": {"Ni": 1.77, "Ti": 0.38}, "list_of_orders": [{"order": "parallel spins", "energy_meV_per_magnetic_atom": 0}, {"order": "spins opposed in none of the Ni–Ti pairs at 2.93 Å, none of the Ti–Ti pairs at 4.34 Å and 2/3 of the Ni–Ti pairs at 4.98 Å", "energy_meV_per_magnetic_atom": 0.2}, {"order": "Ni opposed to Ti (spins opposed in all of the Ni–Ti pairs at 2.93 Å, none of the Ti–Ti pairs at 4.34 Å and all of the Ni–Ti pairs at 4.98 Å)", "energy_meV_per_magnetic_atom": 1.6}]}, "ground_state": {"method": "r²SCAN+U", "program": "dft", "energy_above_hull_meV_per_atom": 28}, "notes_on_the_results": {"notes": ["By their coarse meshes of k-points, the list's energies can be several meV off.", "The lowest calculated mixture of competing phases rests on the fitted energy of Ni, with which that metal's compounds are usually off by 0.1 eV for each of its atoms, and seldom by over 0.3. Alloys and other metal-rich compounds of Ni are left out in r²SCAN+U, and one of them might lower the mixture.", "The magnetic order is undecided, since the lowest states are too close to rank with confidence. One of them has opposed spins and no net moment, and the values are for another.", "This is the lowest state found from 13 collinear starts. The list's distances and energies, per Ni or Ti atom, are from rougher runs with fewer k-points, on the structure relaxed from parallel spins. With the full k-points, and relaxed only where that promised a gain, the best other state lies 0.2 meV per Ni or Ti atom higher. The list leaves out further states, from +2.0 up.", "The electrons with a U may settle in several states, and this is the lowest that a search found in this cell."]}}